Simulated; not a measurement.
{"material": "amorphous Ta₈₄Al₁₆ oxide", "nominal_atomic_percent": {"Al": 4.79, "O": 70.06, "Ta": 25.15}, "how_its_cells_were_made": "The learned potential PET-MAD-S 1.6 cooled 6 melts of about 100 atoms (starting temperature 4300 to 4400 K) at 94 to 97 K/ps, with its pressure corrected to DFT's, to 45% of their starting temperature, and then to 300 K in a few ps. VASP, in r²SCAN+rVV10 without spin, then relaxed each glass's atoms and volume at 0 K. Springs kept the hot anions from pairing. So fast a quench leaves more disorder than a real glass has, and the composition may really crystallise or unmix.", "cell": "Number 3 of 6. One cell's values scatter about the glass's.", "atoms_in_the_cell": {"Al": 5, "O": 70, "Ta": 25}, "structure": {"method": "A learned potential's quench, last relaxed in r²SCAN+rVV10 by our DFT code.", "cubic_cell_side_angstrom": 10.988, "positions_angstrom": {"Al": [[3.1, 9.6, 4.48], [0.56, 0.85, 3.05], [4.77, 0.36, 10.93], [5.22, 10.77, 2.7], [9.23, 6.43, 3.0]], "O": [[2.33, 7.26, 5.93], [2.0, 1.86, 6.61], [7.32, 2.75, 2.22], [6.93, 4.71, 9.64], [4.99, 9.9, 9.97], [3.93, 3.16, 0.72], [10.58, 3.15, 6.2], [5.67, 4.84, 1.73], [7.75, 2.8, 5.07], [1.33, 0.04, 1.65], [10.87, 5.82, 2.06], [1.75, 1.86, 3.81], [9.09, 5.91, 5.89], [2.46, 10.74, 5.67], [3.82, 0.08, 3.76], [6.97, 8.22, 5.54], [8.73, 9.4, 2.97], [10.95, 7.11, 7.74], [2.87, 5.53, 1.35], [4.47, 7.16, 2.67], [5.56, 1.02, 1.41], [9.12, 4.68, 3.6], [8.29, 2.13, 9.98], [7.51, 7.03, 3.22], [1.05, 7.81, 1.22], [5.8, 1.38, 9.86], [2.16, 8.71, 3.23], [8.59, 0.02, 5.32], [3.58, 7.93, 0.25], [10.53, 8.26, 10.07], [7.79, 10.01, 0.4], [9.41, 5.79, 9.89], [4.48, 2.6, 3.48], [0.53, 9.88, 7.64], [6.11, 9.15, 2.72], [3.74, 0.83, 8.2], [2.42, 7.25, 9.11], [9.06, 7.24, 1.32], [8.31, 7.91, 8.39], [3.38, 3.63, 5.38], [6.3, 7.41, 0.64], [5.29, 7.31, 8.85], [5.05, 1.45, 5.91], [3.8, 5.66, 7.31], [1.27, 2.8, 0.44], [3.16, 1.06, 10.74], [5.22, 3.51, 7.93], [6.97, 0.86, 7.36], [4.03, 10.15, 1.42], [1.9, 9.89, 10.41], [4.26, 5.3, 10.21], [9.5, 8.62, 6.26], [6.42, 0.44, 3.83], [0.11, 10.53, 4.15], [8.39, 3.87, 7.62], [10.48, 7.52, 3.89], [10.33, 0.49, 10.97], [5.13, 5.92, 4.81], [9.29, 3.91, 0.6], [1.38, 4.81, 6.94], [3.2, 9.39, 7.84], [6.64, 5.91, 7.18], [1.12, 1.21, 8.85], [10.15, 1.84, 2.69], [4.5, 8.71, 4.92], [2.37, 3.67, 9.05], [9.09, 10.46, 8.71], [0.98, 5.47, 10.57], [10.54, 3.44, 8.91], [2.14, 5.73, 3.96]], "Ta": [[9.05, 3.28, 2.29], [1.73, 6.59, 7.54], [5.75, 7.64, 4.07], [1.03, 3.12, 7.8], [1.36, 1.02, 10.81], [1.12, 6.98, 3.03], [5.33, 2.91, 1.93], [8.75, 4.01, 9.59], [10.61, 6.64, 0.1], [9.01, 4.0, 5.9], [3.98, 8.49, 9.35], [5.42, 5.31, 8.59], [2.51, 4.25, 10.91], [3.23, 1.7, 4.89], [6.98, 1.1, 5.42], [2.14, 10.94, 7.55], [2.38, 9.3, 1.1], [9.58, 9.61, 4.58], [10.09, 8.79, 8.27], [8.68, 0.33, 10.27], [5.39, 1.65, 8.08], [3.44, 5.45, 5.43], [7.54, 8.49, 1.55], [4.68, 6.3, 1.04], [7.93, 7.18, 6.73]]}}, "density": {"method": "The volume that VASP's r²SCAN+rVV10 gave after the learned potential's quench.", "known_error": "It was 4% from the measured density (root mean square) in 45 oxide glasses and dense films.", "g_per_cm3": 7.23}, "thermal_conductivity": {"method": "Calculated by the harmonic theory of Allen and Feldman, in r²SCAN+rVV10 without spin, by our plane-wave PAW DFT code. That relaxed the cell's atoms again at its volume, to 0.003 eV/Å, and found its force constants by perturbation theory, at 500 eV and Γ. They were interpolated to 4×4×4 wavevectors, with the long-ranged forces of the Born charges. A mode's diffusivity sums its couplings to the others by the heat flux, and we gave that sum's delta function a Gaussian's standard deviation of 1.1 meV, which is four spacings of the lower half of the modes. The modes have Bose–Einstein statistics, and the structure is frozen at every temperature. Anharmonicity, the long free paths of sound waves, any electrons' heat and a film's interfaces are left out.", "known_error": "It usually reads low, and it failed its check on films. For about 55 bulk oxide glasses at room temperature, it gave a median 0.8 of the measured value, and 0.65 to 1.1 for eight in ten. About a quarter of those were measured as diffusivities, which we multiplied by our own heat capacities. For 19 oxide and nitride films the median was 0.8 too, but that range was 0.5 to 1.6, and it predicted the changes between one laboratory's films no better than assuming none. In–Zn and In–Ga–Zn oxides read 0.45 to 0.75, and no oxide of Hf or Zr could be checked. Other temperatures are nearly unchecked, and the cold values can be much lower still, as Si₃N₄'s was at 100 K.", "at_300_k_w_per_m_k": 0.708, "along_x_y_and_z_at_300_k_w_per_m_k": [0.749, 0.736, 0.641], "by_temperature_w_per_m_k": {"100 K": 0.371, "150 K": 0.498, "200 K": 0.589, "250 K": 0.657, "300 K": 0.708, "400 K": 0.778, "500 K": 0.82, "600 K": 0.846}}, "dielectric_response": {"method": "Perturbation theory in r²SCAN+rVV10 by our DFT code, on a shifted 2×2×2 mesh, with the ions' part from the harmonic modes at Γ. One soft mode can dominate that part in a cell.", "known_error": "These weren't themselves checked against measurements. In 356 oxide cells both constants were a median 2% above those of a method in VASP, whose static constant erred by about 25% against measured oxides. That one was 1.6 to 1.8 times too high for five of nine films with much La or Zr, and only 0.4 to 0.6 of the four highest measured constants, those of Nb₂O₅, SrTa₂O₆, LaLuO₃ and a bismuth borate.", "electronic_dielectric_constant": 4.18, "static_dielectric_constant": 18.9, "mean_born_charges_e": {"Al": 3.42, "O": -2.43, "Ta": 6.12}}, "run_times": ["r²SCAN+rVV10 relaxation, perturbation theory with a field and Allen–Feldman sums in our DFT code (100 atoms): 351 s on 16 vCPUs (AMD EPYC)."]}